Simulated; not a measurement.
{"formula": "RbSn", "space_group": "I4_1/acd", "property": "band gap under pressure", "method": {"name": "r²SCAN, from cells of slightly less and more volume with the shape and atoms relaxed, at 0 K", "program": "dft", "known_error": "In our tests of r²SCAN on nine mostly stiff crystals without moments, the gap's dE/d ln V was on average 1.0 eV from the measured one and its dE/dP 7 meV per GPa, though a soft crystal's error per GPa can be many times that."}, "notes": ["The slopes leave out spin–orbit coupling, which can change them.", "The remaining notes are on the crystal's structure and ground state.", "The gap in r²SCAN is typically 20 to 30% too narrow, by our tests."], "caution": "Some of these results are doubtful; see the notes after them.", "structure": {"origin_choice": 2, "cell": {"a": 11.83, "c": 19.377}, "sites": [["Rb", "16e", 0.14, 0, 0.25], ["Rb", "16f", 0.1214, 0.3714, 0.125], ["Sn", "32g", 0.064, 0.1423, 0.4289]], "relaxed_in": "r²SCAN", "starting_structure": "a measured one from the Crystallography Open Database"}, "values": {"gap_slope_with_pressure_meV_per_GPa": null, "gap_slope_with_log_volume_eV": null, "least_direct_gap_slope_with_log_volume_eV": 1.91, "hydrostatic_bulk_modulus_GPa": 13.0}, "ground_state": {"method": "r²SCAN", "program": "dft", "energy_above_hull_meV_per_atom": 0, "band_gap_eV": 1.11, "band_gap_with_spin_orbit_eV": 1.09, "magnetic_order": "none"}, "notes_on_the_results": {"notes": ["With 2% less and more volume (steps of 0.02 in ln V), and the shape and atoms relaxed, the pressure changes by +0.27 and −0.25 GPa, which is a bulk modulus of 13.0 GPa. Each 1% of volume changes a by 0.36% and c by 0.29%.", "The r²SCAN gap changes by −7 meV when squeezed and by −12 meV when stretched. Those make no single slope, as the bottom of the conduction bands moves to another k-point when squeezed. The squeezed side alone gives a dE/d ln V of 0.35 eV and the stretched side −0.58, and neither counts as a result.", "The least direct gap changes by −39 meV when squeezed and by +38 meV when stretched, so its dE/d ln V is 1.91 eV and its dE/dP is −147.1 meV per GPa."]}, "run_times": {"this_property": ["r²SCAN relaxation in a fixed cell, 5 runs (32 atoms, 32 k-points): from 19 s (3 steps) to 39 s (4 steps) on 16 vCPUs (AMD EPYC), summing to 2.3 min.", "r²SCAN single point with band energies, 3 runs (32 atoms, 2×2×2 k-mesh, bands at 10 k-points): 13 to 16 s each on 16 vCPUs (AMD EPYC), summing to 44 s.", "Together these used 48 vCPU-minutes."]}}